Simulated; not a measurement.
{"formula": "La3NiAlS7", "space_group": "P6_3", "property": "orbital make-up of the electronic states", "method": {"name": "r²SCAN, with Löwdin's projections of the states", "program": "our DFT code", "known_error": "In our tests on 61 crystals, our DFT code and VASP agreed within 0.05 eV on a centre and 1 point on a share nine times in ten, but another choice of orbitals often changes a share by 10 to 60% of itself, and typically moves a centre by 0.1 eV, or by 0.3 for an early metal's d and 0.7 for a metal's p."}, "notes": ["Our DFT code projects the states on free atoms' orbitals, made orthogonal by Löwdin's method, and our own script averages over energy, so counts and shares are approximate.", "A shell's centre is the mean energy of the middle 80% of its filled states, over all its element's atoms, and its marks are the means around their 10% and 90% points. Its count includes its share of the bonds, so a formally empty shell has one too.", "Energies are from the valence-band top, and states are counted down to −12 eV, or −17 for La 5d, Al 3p and S 3p. A shell may have gaps between its marks, so its centre is a mean and needn't be a level. Weight in a distant band can pull a mark far out, and the centre too.", "The shares of the highest filled and the lowest empty state are means over any states that are degenerate with them. Those within 0.3 eV can differ, since a flatter band nearby can outweigh that state.", "The rest of the states lies in shells that aren't named, such as most elements' outer s, or in no orbital, as between the atoms. Most metals' empty p shells aren't projected on, so their neighbours' counts and shares take in part of that weight.", "The d shell of La is wide enough to take in part of the neighbours' states, so its weight in the filled states can be too high.", "The f shell of La is empty in the free atom, so its count is mixed in from other states, and its weight in the filled states depends much on the projection.", "r²SCAN puts the empty f levels of La too low, so their share of the lowest empty states can be too high.", "The remaining notes are on the crystal's structure and ground state.", "r²SCAN can choose the wrong magnetic order, or give one to a crystal that really has none."], "caution": "The crystal's structure or ground state is in some doubt; see the notes after the results.", "structure": {"cell": {"a": 10.134, "c": 6.13}, "sites": [["La", "6c", 0.1439, 0.3736, 0], ["Ni", "2a", 0, 0, 0.3053], ["Al", "2b", "1/3", "2/3", 0.4229], ["S", "2b", "1/3", "2/3", 0.7846], ["S", "6c", 0.0875, 0.2227, 0.5644], ["S", "6c", 0.0999, 0.579, 0.2793]], "relaxed_in": "r²SCAN", "starting_structure": "a calculated one from the Materials Project"}, "values": {"filled_shells": {"La 5d": {"electrons_per_atom": 1.7, "centre_eV": null, "lower_mark_eV": null, "upper_mark_eV": -1.1}, "La 4f": {"electrons_per_atom": 0.2, "centre_eV": -1.55, "lower_mark_eV": -4.7, "upper_mark_eV": -0.5}, "Ni 3d": {"electrons_per_atom": 8.5, "centre_eV": -2.13, "lower_mark_eV": -4.0, "upper_mark_eV": -0.7}, "Al 3p": {"electrons_per_atom": 1.6, "centre_eV": null, "lower_mark_eV": null, "upper_mark_eV": -2.0}, "S 3p": {"electrons_per_atom": 4.8, "centre_eV": -2.14, "lower_mark_eV": -4.1, "upper_mark_eV": -0.7}}, "shares_within_0.3_eV_of_the_valence_band_top_percent": {"S 3p": 70, "Ni 3d": 20, "La 5d": 4, "La 4f": 3, "the rest": 3}, "shares_within_0.3_eV_of_the_conduction_band_bottom_percent": {"Ni 3d": 63, "S 3p": 21, "La 5d": 8, "La 4f": 4, "the rest": 4}, "shares_of_the_highest_filled_state_percent": {"S 3p": 69, "Ni 3d": 23, "La 5d": 3, "La 4f": 2, "the rest": 2}, "shares_of_the_lowest_empty_state_percent": {"Ni 3d": 63, "S 3p": 18, "La 5d": 10, "La 4f": 3, "the rest": 5}}, "ground_state": {"method": "r²SCAN", "program": "our DFT code", "energy_above_hull_meV_per_atom": 0, "magnetic_order": "antiferromagnetic"}, "notes_on_the_results": {"notes": ["Part of La 5d lies far down, among the s bands, which pull its lower mark down to −11.8 eV, and can pull its centre too, which comes out at −3.56 eV, so neither is given as a value.", "Part of Al 3p lies far down, among the s bands, which pull its lower mark down to −12.7 eV, and can pull its centre too, which comes out at −6.42 eV, so neither is given as a value.", "The remaining notes are on the crystal's structure and ground state.", "Without a U, the gap in r²SCAN of a compound with moments on an open d shell can be several times too narrow."]}, "run_times": {"this_property": ["Our DFT code, r²SCAN single point with density of states (24 atoms, 36 k-points, 441-point k-mesh for the density of states, spin-polarised): 2.6 min on 16 vCPUs (AMD EPYC)."]}}